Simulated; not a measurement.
{"material": "amorphous Ga₀.₈Al₀.₂O₀.₉₁N₀.₃₉ on 4H-SiC", "family": "amorphous insulators on GaN and silicon carbide", "design": {"channel": "4H-SiC", "host": "Ga", "guest": "Al", "share": 0.2, "nitrogen": 0.3}, "what": "one cell of amorphous Ga₀.₈Al₀.₂O₀.₉₁N₀.₃₉", "formula": "Al11Ga45N22O51", "method": "Quenched from the melt with the learned potential PET-MAD, which also gave the vibrations, and relaxed with its cell in r²SCAN (our DFT code). The gap with vibrations is from one snapshot, so its difference from the gap at rest is noisy. A gap is at Γ. It passes over one filled level for every 20 anions, and up to as many empty ones that are spread over fewer than ten atoms. The optical permittivity is from r²SCAN in VASP.", "check_against_measurements": {"summary": "Barriers for holes were compared with 18 photoemission values from three groups, mostly of simple oxides on GaN. A change of insulator within one group's values was 0.63 eV off, against 1.03 eV for predicting no change, but among the metal oxides alone it was hardly better than predicting no change. Barriers for electrons failed the same check (1.6 eV off, no better than no change), and oxynitrides, the interface's own dipole and the other properties are unchecked.", "properties": {"barrier for holes": {"bar": "missed, with an error in a change of 0.63 eV, where 0.5 was allowed and predicting no change gives 1.03", "least_change_taken_as_resolved": "0.65 eV"}}, "failed": {"barrier for electrons": "an error in a change of 1.63 eV, against a bar of 0.50 and 1.60 for predicting no change"}}, "known_limit": "Against 12 measured cases on GaN and SiC, ten of this method's conduction edges were within about 0.8 eV, as often high as low. MgO's was about 3 eV too low, and that of an oxide of Al and Ti 1.5 eV too high. So a change in the barrier for electrons between insulators was no better than predicting none.", "caveats": ["By our own rule, a cell is partly crystallised if its cations' strongest Bragg peak is over half a perfect crystal's. Glassy ones have 0.15 to 0.4 of it, and some lie between.", "The hybrid's gaps of these glasses can miss those of real films by about 2 eV either way. Silica's is 9.9 eV against a measured 8.9 (Afanas'ev and Stesmans, 2000), and MgO's barriers on GaN are 2.3 eV for holes and 0.1 for electrons, against a measured 1.2 and 2.8 (Supardan and colleagues, 2019)."], "quench_ps": 15.0, "partly_crystallised": false, "density_g_cm3": 4.535, "optical_permittivity_zz": 3.777, "gap_ev": {"r2scan": 2.035, "hse06": 2.988, "dielectric_dependent_pbe0": 3.849, "dielectric_dependent_pbe0_with_vibrations": 3.748}, "cations": {"Al": {"anions_around": 4.273, "median_bond_angstrom": 1.827}, "Ga": {"anions_around": 4.044, "median_bond_angstrom": 1.895}}, "largest_force_left_ev_angstrom": 0.055, "structure_from_learned_potential": {"lattice_angstrom": [[11.875, 0.0, 0.0], [0.0, 11.875, 0.0], [0.0, 0.0, 11.875]], "sites_fractional": [["O", 0.8998, 0.5118, 0.3597], ["O", 0.1898, 0.2297, 0.8496], ["N", 0.0597, 0.4488, 0.9036], ["Ga", 0.9414, 0.9835, 0.8674], ["N", 0.7868, 0.0044, 0.8115], ["Ga", 0.6182, 0.3729, 0.4454], ["N", 0.9908, 0.8933, 0.7313], ["N", 0.7117, 0.5147, 0.7556], ["Ga", 0.0874, 0.8482, 0.3048], ["O", 0.2769, 0.2973, 0.4742], ["O", 0.5511, 0.6953, 0.441], ["N", 0.8008, 0.7232, 0.3665], ["O", 0.0392, 0.2692, 0.0675], ["N", 0.8105, 0.3786, 0.9453], ["Ga", 0.0319, 0.9538, 0.5635], ["O", 0.4367, 0.9097, 0.3383], ["O", 0.6545, 0.2273, 0.8497], ["Ga", 0.7261, 0.6399, 0.8461], ["O", 0.6469, 0.5309, 0.2778], ["Ga", 0.3828, 0.8148, 0.8808], ["Ga", 0.1574, 0.3732, 0.805], ["Ga", 0.5428, 0.1938, 0.6097], ["O", 0.5716, 0.3453, 0.5953], ["Ga", 0.6601, 0.9228, 0.8806], ["Ga", 0.789, 0.4406, 0.2612], ["Al", 0.3068, 0.916, 0.4474], ["Ga", 0.1338, 0.2108, 0.462], ["Ga", 0.6185, 0.2673, 0.2421], ["Ga", 0.9413, 0.6549, 0.3151], ["O", 0.5092, 0.1664, 0.4598], ["N", 0.996, 0.3056, 0.4836], ["Al", 0.4159, 0.6357, 0.4963], ["Al", 0.396, 0.2461, 0.3894], ["Ga", 0.1059, 0.7993, 0.8115], ["O", 0.7186, 0.7882, 0.8063], ["Ga", 0.493, 0.2328, 0.8765], ["O", 0.6201, 0.7624, 0.2149], ["Ga", 0.8116, 0.864, 0.4384], ["Ga", 0.3734, 0.4223, 0.0185], ["Al", 0.4473, 0.0023, 0.731], ["O", 0.3059, 0.9578, 0.7121], ["N", 0.8714, 0.2647, 0.724], ["O", 0.9859, 0.0852, 0.2121], ["Ga", 0.5653, 0.8222, 0.3571], ["N", 0.2211, 0.931, 0.3162], ["Al", 0.1553, 0.564, 0.9178], ["Ga", 0.9575, 0.9694, 0.0962], ["N", 0.3855, 0.1414, 0.2713], ["Ga", 0.9593, 0.3896, 0.0032], ["Ga", 0.5869, 0.7568, 0.0606], ["Al", 0.2153, 0.4285, 0.5271], ["O", 0.6179, 0.1108, 0.2269], ["O", 0.2168, 0.102, 0.098], ["N", 0.6245, 0.9156, 0.0396], ["Ga", 0.2406, 0.0775, 0.264], ["Ga", 0.2296, 0.0536, 0.6177], ["Ga", 0.1859, 0.9479, 0.0326], ["O", 0.2998, 0.3229, 0.1047], ["Al", 0.0395, 0.2206, 0.206], ["Al", 0.0134, 0.4181, 0.3781], ["N", 0.0866, 0.1168, 0.5904], ["O", 0.6803, 0.1208, 0.6196], ["O", 0.9019, 0.8654, 0.9749], ["O", 0.4565, 0.1549, 0.7342], ["O", 0.5135, 0.9551, 0.6125], ["Ga", 0.7789, 0.7906, 0.2171], ["N", 0.3039, 0.7053, 0.2222], ["O", 0.8399, 0.1061, 0.4139], ["O", 0.7838, 0.1237, 0.0426], ["Ga", 0.3258, 0.5956, 0.7073], ["Ga", 0.7624, 0.5131, 0.0238], ["Al", 0.2767, 0.8135, 0.6458], ["Ga", 0.3709, 0.1906, 0.1167], ["O", 0.3771, 0.7407, 0.7452], ["N", 0.6577, 0.9419, 0.4002], ["O", 0.8948, 0.7016, 0.1581], ["O", 0.3146, 0.0619, 0.4898], ["Ga", 0.7104, 0.0223, 0.1305], ["O", 0.1354, 0.3658, 0.6476], ["O", 0.0828, 0.8782, 0.1397], ["Al", 0.4906, 0.4939, 0.2719], ["O", 0.2821, 0.5556, 0.5612], ["Ga", 0.803, 0.3916, 0.7883], ["O", 0.6545, 0.3381, 0.1115], ["O", 0.6537, 0.6278, 0.9963], ["Ga", 0.9411, 0.7188, 0.0078], ["O", 0.4436, 0.7288, 0.0002], ["O", 0.3877, 0.5567, 0.3688], ["O", 0.0778, 0.6942, 0.9295], ["Ga", 0.7621, 0.1513, 0.7517], ["N", 0.0864, 0.6961, 0.3402], ["Ga", 0.3593, 0.6383, 0.0986], ["O", 0.6753, 0.5078, 0.5066], ["N", 0.4932, 0.9322, 0.8587], ["Ga", 0.2222, 0.6165, 0.3286], ["N", 0.8288, 0.9397, 0.2019], ["O", 0.8566, 0.6138, 0.9316], ["Ga", 0.7216, 0.255, 0.9968], ["Ga", 0.4792, 0.9941, 0.0088], ["O", 0.245, 0.5123, 0.8038], ["N", 0.0491, 0.0353, 0.9685], ["O", 0.2683, 0.549, 0.0132], ["O", 0.3511, 0.9275, 0.0862], ["N", 0.4712, 0.1477, 0.0069], ["O", 0.8656, 0.4766, 0.1331], ["O", 0.2288, 0.8593, 0.9068], ["O", 0.4737, 0.5782, 0.6291], ["Ga", 0.6848, 0.6203, 0.4033], ["Ga", 0.126, 0.1755, 0.9756], ["O", 0.1739, 0.7217, 0.7009], ["Ga", 0.6491, 0.9789, 0.5547], ["Ga", 0.8299, 0.868, 0.7254], ["O", 0.4523, 0.5143, 0.1301], ["Al", 0.9027, 0.0224, 0.3166], ["O", 0.4474, 0.3779, 0.8929], ["N", 0.7356, 0.3191, 0.3503], ["N", 0.5021, 0.3499, 0.3311], ["Ga", 0.0017, 0.2617, 0.6373], ["O", 0.346, 0.7775, 0.5123], ["O", 0.1474, 0.1944, 0.3084], ["Ga", 0.5215, 0.0553, 0.3393], ["N", 0.9675, 0.9163, 0.4153], ["Ga", 0.8667, 0.2512, 0.4039], ["Ga", 0.327, 0.8552, 0.2218], ["O", 0.1493, 0.4748, 0.395], ["O", 0.7697, 0.8777, 0.5867], ["Ga", 0.6027, 0.4977, 0.6483], ["O", 0.9604, 0.3221, 0.2735], ["O", 0.1816, 0.9011, 0.553]]}, "structure_after_r2scan": {"lattice_angstrom": [[11.554, 0.064, 0.235], [0.064, 12.079, 0.015], [0.235, 0.015, 11.963]], "sites_fractional": [["O", 0.9016, 0.5108, 0.3524], ["O", 0.1928, 0.2293, 0.8476], ["N", 0.0621, 0.4452, 0.9093], ["Ga", 0.9437, 0.9812, 0.8695], ["N", 0.7881, 0.0032, 0.8115], ["Ga", 0.6146, 0.3757, 0.4453], ["N", 0.9969, 0.8929, 0.7339], ["N", 0.7051, 0.5143, 0.7569], ["Ga", 0.0863, 0.8477, 0.3065], ["O", 0.2719, 0.2973, 0.4745], ["O", 0.5529, 0.6956, 0.4384], ["N", 0.8038, 0.7204, 0.3631], ["O", 0.0322, 0.2631, 0.0657], ["N", 0.8032, 0.3801, 0.9483], ["Ga", 0.0295, 0.9568, 0.5608], ["O", 0.4418, 0.9121, 0.3366], ["O", 0.6534, 0.232, 0.8491], ["Ga", 0.7237, 0.6382, 0.8457], ["O", 0.65, 0.5289, 0.2746], ["Ga", 0.3872, 0.8147, 0.8774], ["Ga", 0.1606, 0.373, 0.8054], ["Ga", 0.5441, 0.1963, 0.6086], ["O", 0.5693, 0.3464, 0.5962], ["Ga", 0.6603, 0.9227, 0.8813], ["Ga", 0.7944, 0.4355, 0.2593], ["Al", 0.3072, 0.9153, 0.4448], ["Ga", 0.13, 0.211, 0.4614], ["Ga", 0.6197, 0.2629, 0.2484], ["Ga", 0.9457, 0.6505, 0.3066], ["O", 0.5109, 0.1692, 0.4597], ["N", 0.9938, 0.3095, 0.4851], ["Al", 0.4154, 0.6363, 0.4937], ["Al", 0.3944, 0.2471, 0.3894], ["Ga", 0.1098, 0.7982, 0.8127], ["O", 0.7212, 0.7865, 0.8106], ["Ga", 0.4867, 0.2315, 0.876], ["O", 0.6209, 0.7652, 0.215], ["Ga", 0.8158, 0.8527, 0.4422], ["Ga", 0.371, 0.4216, 0.0243], ["Al", 0.4463, 0.0059, 0.7322], ["O", 0.3023, 0.9614, 0.7127], ["N", 0.8687, 0.2644, 0.7295], ["O", 0.976, 0.0876, 0.2126], ["Ga", 0.5709, 0.8241, 0.3614], ["N", 0.2223, 0.9291, 0.3167], ["Al", 0.1567, 0.5598, 0.9189], ["Ga", 0.9577, 0.9703, 0.0984], ["N", 0.3854, 0.1432, 0.2729], ["Ga", 0.9557, 0.3858, 0.006], ["Ga", 0.5881, 0.7621, 0.0632], ["Al", 0.2119, 0.4305, 0.5265], ["O", 0.6238, 0.1084, 0.2347], ["O", 0.213, 0.1069, 0.1024], ["N", 0.6219, 0.9178, 0.0399], ["Ga", 0.2409, 0.0734, 0.2648], ["Ga", 0.2289, 0.054, 0.6152], ["Ga", 0.1874, 0.9484, 0.0331], ["O", 0.2965, 0.3266, 0.1166], ["Al", 0.0415, 0.2158, 0.2035], ["Al", 0.0156, 0.4166, 0.3755], ["N", 0.083, 0.1178, 0.5887], ["O", 0.6832, 0.1207, 0.6218], ["O", 0.9055, 0.8639, 0.9754], ["O", 0.4546, 0.1556, 0.7354], ["O", 0.5147, 0.9592, 0.6126], ["Ga", 0.7821, 0.7913, 0.2173], ["N", 0.3111, 0.7054, 0.2199], ["O", 0.8423, 0.1082, 0.4226], ["O", 0.7799, 0.123, 0.0367], ["Ga", 0.3149, 0.6053, 0.7015], ["Ga", 0.7627, 0.5166, 0.0235], ["Al", 0.2834, 0.82, 0.6453], ["Ga", 0.3682, 0.1946, 0.1201], ["O", 0.3825, 0.7453, 0.742], ["N", 0.6689, 0.9366, 0.4041], ["O", 0.897, 0.6985, 0.153], ["O", 0.3178, 0.0583, 0.4859], ["Ga", 0.7089, 0.0215, 0.1273], ["O", 0.1328, 0.3681, 0.6502], ["O", 0.0843, 0.8815, 0.143], ["Al", 0.4924, 0.492, 0.2683], ["O", 0.2757, 0.5575, 0.5574], ["Ga", 0.7894, 0.3866, 0.7932], ["O", 0.6452, 0.3308, 0.1161], ["O", 0.6533, 0.6315, 0.0004], ["Ga", 0.9389, 0.7171, 0.0021], ["O", 0.4462, 0.7329, 0.9972], ["O", 0.3894, 0.5601, 0.3668], ["O", 0.0809, 0.6904, 0.9253], ["Ga", 0.7622, 0.1487, 0.7541], ["N", 0.0891, 0.6967, 0.3396], ["Ga", 0.363, 0.6377, 0.0937], ["O", 0.6753, 0.5071, 0.503], ["N", 0.4926, 0.9358, 0.8582], ["Ga", 0.2284, 0.616, 0.3287], ["N", 0.8263, 0.9392, 0.2014], ["O", 0.8581, 0.6126, 0.9258], ["Ga", 0.7147, 0.2547, 0.9984], ["Ga", 0.4753, 0.9963, 0.0075], ["O", 0.2472, 0.5134, 0.8015], ["N", 0.0513, 0.0336, 0.9692], ["O", 0.2683, 0.5495, 0.0149], ["O", 0.347, 0.9299, 0.0873], ["N", 0.4687, 0.1475, 0.0066], ["O", 0.8692, 0.4749, 0.1283], ["O", 0.2294, 0.858, 0.9073], ["O", 0.4696, 0.5791, 0.6241], ["Ga", 0.6865, 0.6168, 0.3979], ["Ga", 0.1248, 0.1733, 0.9728], ["O", 0.1798, 0.7226, 0.6972], ["Ga", 0.6562, 0.9826, 0.5542], ["Ga", 0.8339, 0.8675, 0.7276], ["O", 0.4532, 0.5123, 0.1287], ["Al", 0.8922, 0.0218, 0.3189], ["O", 0.4395, 0.3735, 0.8953], ["N", 0.7365, 0.318, 0.3497], ["N", 0.4995, 0.3521, 0.3333], ["Ga", 0.0, 0.266, 0.6383], ["O", 0.3494, 0.7795, 0.51], ["O", 0.1422, 0.1865, 0.311], ["Ga", 0.5157, 0.057, 0.3418], ["N", 0.967, 0.9166, 0.4137], ["Ga", 0.8674, 0.2504, 0.4062], ["Ga", 0.3298, 0.8524, 0.2204], ["O", 0.1513, 0.4752, 0.394], ["O", 0.7768, 0.8785, 0.5906], ["Ga", 0.6006, 0.4991, 0.6468], ["O", 0.9653, 0.3218, 0.2735], ["O", 0.1829, 0.9033, 0.5541]]}, "run_times": ["r²SCAN and HSE06 on the channel's crystal in our DFT code (8 atoms): 8 s on 16 vCPUs (Intel Xeon).", "melt, quench and vibrations of the glass with PET-MAD, 6 runs (129 atoms): 1,604 to 1,886 s each on 4 vCPUs (Intel Xeon).", "r²SCAN relaxation of the glass in our DFT code, 6 runs (129 atoms): 150 to 509 s each on 16 vCPUs (Intel Xeon).", "levels of the glass in our DFT code, once with HSE06 and twice with dielectric-dependent PBE0, 6 runs (129 atoms): 658 to 970 s each on 16 vCPUs (Intel Xeon).", "melt and quench of the insulator on the channel with PET-MAD, 10 runs (305 atoms): 667 to 1,533 s each on 16 vCPUs (AMD EPYC, Intel Xeon).", "r²SCAN relaxation of the stack in our DFT code, 10 runs (401 atoms): 176 to 958 s each on 16 vCPUs (Intel Xeon)."]}